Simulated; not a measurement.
{"formula": "SrNiRhAs2", "space_group": "P4/nmm", "property": "electric field gradients and quadrupole couplings", "method": {"name": "r²SCAN", "program": "our DFT code", "known_error": "In our tests on 74 crystals, 83 quadrupole couplings of various elements lay typically 10% from the measured ones, and within 25% four times in five, though small ones can be far off."}, "notes": ["The gradients are for atoms at rest. Vzz is the tensor's principal value of largest size. A coupling is the size of eQVzz/h, for the isotope's tabulated quadrupole moment Q (Stone, IAEA, INDC(NDS)-0833, 2021). A site's number counts its element's sites in the structure's order.", "The gradient at Ni is less sure than the known error says. In our repeats of gradients over 0.3 × 10²¹ V/m² that passed our other checks, our DFT code's and VASP's sizes differed by over a quarter at 17 of 48 sites of Ni and 12 of 44 of Ir, against 4% of all others."], "caution": "Some of these results are doubtful; see the notes after them.", "structure": {"origin_choice": 2, "cell": {"a": 4.241, "c": 9.844}, "sites": [["Sr", "2c", 0.25, 0.25, 0.2591], ["Ni", "2c", 0.25, 0.25, 0.6145], ["Rh", "2a", 0.75, 0.25, 0], ["As", "2b", 0.75, 0.25, 0.5], ["As", "2c", 0.25, 0.25, 0.8599]], "relaxed_in": "r²SCAN", "starting_structure": "a guess, made by putting other elements into another crystal's structure, and relaxing or resizing it with learned potentials"}, "values": {"sites": {"Sr": {"Vzz_1e21_V_per_m2": -0.62, "asymmetry": 0.0, "isotope": "87Sr", "quadrupole_coupling_size_MHz": 4.58, "highest_NQR_line_MHz": 0.763}, "Ni": {"Vzz_1e21_V_per_m2": -1.15, "asymmetry": 0.0, "isotope": "61Ni", "quadrupole_coupling_size_MHz": 4.52, "highest_NQR_line_MHz": 2.26}, "Rh": {"Vzz_1e21_V_per_m2": -2.15, "asymmetry": 0.0}, "As1": {"Vzz_1e21_V_per_m2": -13.4, "asymmetry": 0.0, "Vzz_axis": "along c", "isotope": "75As", "quadrupole_coupling_size_MHz": 101, "highest_NQR_line_MHz": 50.5}, "As2": {"Vzz_1e21_V_per_m2": -3.36, "asymmetry": 0.0, "Vzz_axis": "along c (towards a neighbouring Ni)", "isotope": "75As", "quadrupole_coupling_size_MHz": 25.2, "highest_NQR_line_MHz": 12.6}}}, "ground_state": {"method": "r²SCAN", "program": "our DFT code", "energy_above_hull_meV_per_atom": 6, "magnetic_order": "none"}, "notes_on_the_results": {"notes": ["By Löwdin's projections, As1's p orbital along the axis of Vzz holds 1.36 electrons, and the two across it 1.14 each on average; As2's p orbital along the axis of Vzz holds 1.23 electrons, and the two across it 1.19 each on average. These counts move charge from anions to cations, so they compare only between sites with like neighbours, and to about 0.03 electron. In our tests such counts followed large changes of a gradient, but not always those of about 10%.", "At Sr, Ni and Rh, a coarser mesh of k-points may change the gradient by up to a quarter, or by 0.04 × 10²¹ V/m² where it is small."]}, "run_times": {"this_property": ["Our DFT code, r²SCAN single point with electric field gradients (10 atoms, 2,250 k-points): 22 s on 16 vCPUs (AMD EPYC).", "Our DFT code, r²SCAN single point with electric field gradients (10 atoms, 1,024 k-points): 33 s on 4 vCPUs (AMD EPYC).", "Our DFT code, r²SCAN single point (10 atoms, 486 k-points): 34 s on 4 vCPUs (AMD EPYC).", "Together these used 10 vCPU-minutes."]}}